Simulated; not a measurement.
{"material": "amorphous Ge₄₄Si₁₆Se₄₀", "family": "infrared chalcogenide glasses", "design": {"base": "Ge", "second": "Si", "second_percent": 16, "third": "Se", "third_percent": 40, "fourth": null, "fourth_percent": 0}, "nominal_atomic_percent": {"Ge": 44.0, "Se": 40.0, "Si": 16.0}, "method": "One cell of this glass, which learned potentials quenched from the melt and DFT then relaxed. One cell's values scatter about the glass's. The melts were cooled under a load, which was chosen to bring six trial glasses near their measured densities. So fast a quench leaves more disorder than a real glass has, and the composition may really crystallise or unmix. VASP then calculated the cells in r²SCAN+rVV10 at one k-point, without spin. A cell counts as relaxed if no force is over 0.15 eV/Å. A learned potential proposes how the ions follow a strain or a field, and directions in which it slides are pinned. That can leave one cell's modulus a fifth too high. The moduli are Voigt's averages, an upper bound. Neighbours are counted within 0.4 Å of the sum of their covalent radii but not across four-membered rings, and their means are over the atoms. The mean bond length averages each kind of bond's median. The formation energy is from the elements' crystals and molecules, whose runs had their own cutoff and k-meshes, with no correction. The electrons' responses are plain r²SCAN's. The spectrum is of independent electrons on a finer mesh, with the empty bands raised by HSE06's shift. Tauc's line is fitted where α is 100,000 to 400,000 per cm. The index is at 1550 nm, from that spectrum alone. The index leaves out the defects' absorption, below the Tauc gap or under 0.25 eV in r²SCAN. A nearly gapless cell's index can be a fifth from the others'.", "check_against_measurements": {"summary": "Against measurements on chalcogenide films and glasses, this method's mean error, and its root-mean-square error in a change, were: density 3% low and 4% (32 cases, and 1 with no value); Young's modulus 14% low and 20% (32 cases); index 7% high and 11% (18 cases); dielectric constant κ 4% high and 24% (8 cases, and 2 with no value); Tauc gap 22% low and 29% (27 cases). Over amorphous materials of all sorts, they were 1% high and 2% for 50 bond lengths, and 1% high and 13% for 53 coordination numbers. Between like materials the Tauc gap did no better than predicting no change. There were too few cases to judge dielectric constant κ. No formation energy or thermal conductivity was compared.", "properties": {"density": {"bar": "met", "least_change_taken_as_resolved": "10%"}, "Young's modulus": {"bar": "missed, with an error in a change of 20%, against a bar of 13% and 44% for predicting no change", "least_change_taken_as_resolved": "22%"}, "refractive index": {"bar": "missed, with an error in a change of 11%, against a bar of 3.5% and 22% for predicting no change", "least_change_taken_as_resolved": "13%"}, "mean bond length": {"bar": "missed, with an error in a change of 2.7% among films, against a bar of 2% and 22% for predicting no change", "least_change_taken_as_resolved": "4%"}, "mean coordination number": {"bar": "missed, with an error in a change of 13% (15% among films), against a bar of 10% and 69% for predicting no change", "least_change_taken_as_resolved": "17%"}}, "failed": {"Tauc gap, between like materials": "an error in a change of 29%, against a bar of 9% and 24% for predicting no change"}}, "atoms_in_the_cell": {"Ge": 44, "Se": 40, "Si": 16}, "density_g_per_cm3": 4.433, "youngs_modulus_gpa": 49.223, "mean_coordination": 3.22, "mean_bond_length_angstrom": 2.419, "formation_energy_ev_per_atom": -0.105, "static_dielectric_constant": 15.563, "refractive_index": 3.522, "tauc_gap_ev": 0.835, "bulk_modulus_gpa": 31.951, "shear_modulus_gpa": 19.796, "electronic_dielectric_constant": 10.871, "hse06_gap_between_levels_at_gamma_ev": 0.87, "failures": [], "structure_from_the_learned_potential": {"cubic_cell_side_angstrom": 13.697, "positions_angstrom": {"Ge": [[11.998, 3.301, 9.174], [11.849, 12.276, 9.807], [7.919, 8.656, 1.628], [1.669, 3.418, 10.897], [7.494, 7.458, 3.737], [9.826, 4.212, 10.107], [5.539, 13.649, 10.987], [5.201, 6.541, 3.329], [11.587, 11.919, 7.276], [2.222, 3.31, 4.761], [9.727, 7.415, 0.474], [5.344, 2.532, 10.597], [11.835, 8.152, 4.32], [9.215, 12.363, 0.862], [0.959, 12.286, 3.515], [2.327, 10.794, 0.19], [4.84, 0.859, 6.716], [7.442, 11.74, 3.855], [11.472, 10.071, 2.841], [13.03, 1.824, 7.289], [1.29, 6.789, 1.722], [8.66, 0.035, 4.441], [3.682, 4.075, 12.205], [3.672, 5.319, 4.938], [4.314, 4.931, 7.326], [9.805, 6.636, 4.024], [2.37, 9.012, 1.99], [11.866, 2.048, 11.293], [6.14, 8.727, 13.638], [2.193, 4.605, 0.705], [2.282, 12.952, 1.502], [4.295, 2.657, 8.368], [12.153, 5.637, 12.43], [6.447, 10.591, 5.772], [0.61, 0.973, 0.967], [1.785, 2.753, 2.372], [7.778, 2.745, 9.856], [9.076, 10.565, 2.476], [12.203, 12.405, 3.366], [7.019, 1.448, 5.711], [0.351, 3.873, 6.224], [11.687, 8.97, 0.597], [3.861, 9.779, 10.248], [0.266, 2.163, 12.531]], "Se": [[10.785, 2.016, 1.778], [0.377, 12.8, 10.736], [7.091, 1.766, 1.288], [10.304, 3.57, 12.381], [13.67, 7.724, 13.643], [2.753, 6.295, 8.582], [6.528, 5.671, 7.982], [3.721, 1.193, 2.675], [10.209, 5.527, 1.894], [6.58, 3.649, 4.667], [9.725, 6.61, 10.067], [11.322, 1.841, 5.493], [4.624, 8.813, 2.793], [8.625, 0.459, 10.242], [13.372, 4.083, 0.243], [12.77, 4.616, 4.257], [7.107, 11.687, 7.822], [4.271, 0.374, 13.159], [4.102, 10.844, 6.125], [7.403, 12.219, 13.043], [8.441, 2.475, 7.443], [10.215, 9.934, 7.182], [3.623, 12.362, 9.562], [1.816, 7.087, 5.253], [7.121, 8.35, 5.926], [3.82, 6.49, 11.787], [13.618, 10.758, 6.756], [4.961, 5.081, 1.441], [13.527, 4.965, 10.249], [12.814, 7.236, 7.959], [11.201, 10.094, 10.576], [7.46, 8.877, 11.585], [1.467, 9.275, 10.524], [1.508, 13.495, 5.536], [4.443, 10.402, 12.767], [1.235, 9.938, 3.88], [9.816, 5.313, 6.048], [5.486, 12.177, 2.517], [7.274, 5.19, 12.568], [1.99, 2.14, 8.892]], "Si": [[12.198, 8.972, 6.541], [12.104, 0.165, 1.417], [10.652, 0.073, 11.237], [8.943, 0.721, 2.127], [0.942, 6.049, 7.175], [13.665, 6.638, 3.763], [12.1, 10.618, 12.615], [4.906, 12.334, 7.657], [7.743, 4.484, 6.454], [6.097, 13.479, 0.689], [8.603, 6.971, 12.033], [10.935, 13.33, 5.292], [5.472, 6.422, 13.307], [3.239, 1.179, 4.965], [0.68, 10.828, 11.972], [11.17, 12.677, 13.283]]}}, "structure_relaxed_by_dft": {"cubic_cell_side_angstrom": 13.659, "positions_angstrom": {"Ge": [[12.009, 3.258, 9.225], [11.725, 12.252, 9.778], [7.845, 8.675, 1.574], [1.717, 3.31, 10.929], [7.435, 7.449, 3.69], [9.809, 4.185, 10.113], [5.551, 13.543, 10.8], [5.109, 6.572, 3.298], [11.496, 11.957, 7.231], [2.163, 3.333, 4.802], [9.666, 7.421, 0.44], [5.329, 2.48, 10.462], [11.808, 8.153, 4.36], [9.255, 12.278, 0.863], [0.997, 12.226, 3.362], [2.14, 10.806, 0.158], [4.818, 0.862, 6.668], [7.389, 11.693, 3.827], [11.445, 10.028, 2.833], [12.972, 1.834, 7.231], [1.243, 6.762, 1.769], [8.604, 0.044, 4.401], [3.817, 3.851, 12.215], [3.623, 5.339, 4.934], [4.304, 4.922, 7.303], [9.765, 6.649, 4.044], [2.266, 9.005, 1.933], [11.848, 2.046, 11.367], [5.991, 8.665, 13.603], [2.144, 4.673, 0.653], [2.529, 12.887, 1.483], [4.249, 2.638, 8.286], [12.125, 5.647, 12.375], [6.431, 10.555, 5.763], [0.776, 0.929, 1.055], [1.88, 2.853, 2.378], [7.759, 2.743, 9.808], [9.059, 10.513, 2.506], [12.174, 12.365, 3.347], [7.035, 1.442, 5.734], [0.317, 3.918, 6.276], [11.622, 8.946, 0.581], [3.872, 9.685, 10.227], [0.279, 2.139, 12.607]], "Se": [[10.782, 2.008, 1.758], [0.31, 12.725, 10.713], [7.154, 1.699, 1.084], [10.252, 3.572, 12.407], [13.594, 7.67, 13.594], [2.753, 6.286, 8.583], [6.534, 5.6, 8.029], [4.063, 1.738, 2.762], [10.247, 5.569, 1.901], [6.64, 3.658, 4.695], [9.635, 6.582, 10.019], [11.334, 1.869, 5.358], [4.574, 8.846, 2.664], [8.435, 0.544, 10.685], [13.279, 4.085, 0.272], [12.745, 4.597, 4.242], [7.05, 11.654, 7.837], [4.326, 0.308, 12.98], [4.075, 10.833, 6.039], [7.416, 11.958, 13.057], [8.545, 2.389, 7.434], [10.151, 9.932, 7.124], [3.555, 12.283, 9.498], [1.789, 7.117, 5.304], [7.069, 8.301, 5.9], [3.873, 6.301, 11.667], [13.566, 10.788, 6.796], [4.896, 5.055, 1.458], [13.59, 4.943, 10.259], [12.765, 7.27, 8.024], [11.045, 10.07, 10.547], [7.306, 8.779, 11.512], [1.463, 9.176, 10.386], [1.525, 13.54, 5.35], [4.363, 10.397, 12.724], [1.203, 9.903, 3.862], [9.818, 5.377, 6.116], [5.41, 12.213, 2.53], [7.289, 5.135, 12.667], [1.968, 2.077, 8.855]], "Si": [[12.171, 8.989, 6.574], [12.167, 0.188, 1.41], [10.595, 0.086, 11.265], [8.942, 0.698, 2.077], [0.912, 6.074, 7.218], [13.62, 6.639, 3.803], [12.07, 10.555, 12.542], [4.845, 12.296, 7.613], [7.791, 4.439, 6.503], [6.102, 13.36, 0.619], [8.52, 6.935, 11.983], [10.862, 13.334, 5.216], [5.423, 6.355, 13.272], [3.296, 1.269, 4.869], [0.665, 10.699, 11.854], [11.23, 12.634, 13.258]]}}, "run_times": ["melt and quench on a learned NEP in LAMMPS, and an anneal on PET-MAD-S 1.6, 6 runs (100 atoms): 1,287 to 1,523 s each on 4 vCPUs (AMD EPYC).", "r²SCAN+rVV10 relaxation in VASP, 6 runs (100 atoms): 479 to 1,240 s each on 16 vCPUs (AMD EPYC).", "r²SCAN response to a field in VASP, 4 runs (100 atoms): 2,576 to 3,291 s each on 16 vCPUs (AMD EPYC).", "r²SCAN+rVV10 force constants in VASP, 4 runs (100 atoms): 429 to 514 s each on 16 vCPUs (AMD EPYC, Intel Xeon).", "r²SCAN+rVV10 elastic constants in VASP, 6 runs (100 atoms): 554 to 1,421 s each on 16 vCPUs (AMD EPYC, Intel Xeon).", "HSE06 levels in VASP, 4 runs (100 atoms): 154 to 161 s each on 16 vCPUs (AMD EPYC).", "r²SCAN optical spectrum in VASP, 4 runs (100 atoms): 303 to 621 s each on 16 vCPUs (AMD EPYC, Intel Xeon)."]}